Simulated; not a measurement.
{"formula": "Mo2C", "space_group": "Pnnm", "property": "electric field gradients and quadrupole couplings", "method": {"name": "r²SCAN", "program": "dft", "known_error": "In our tests on 74 crystals, 83 quadrupole couplings of various elements lay typically 10% from the measured ones, and within 25% four times in five, though small ones can be far off."}, "notes": ["The gradients are for atoms at rest. Vzz is the tensor's principal value of largest size. A coupling is the size of eQVzz/h, for the isotope's tabulated quadrupole moment Q (Stone, IAEA, INDC(NDS)-0833, 2021)."], "caution": "Some of these results are doubtful; see the notes after them.", "values": {"sites": {"Mo": {"Vzz_1e21_V_per_m2": -5.48, "asymmetry": 0.42, "Vzz_axis": "at 46° to its shortest bond (to C)", "isotope": "95Mo", "quadrupole_coupling_size_MHz": 2.91, "highest_NQR_line_MHz": 0.846}, "C": {"Vzz_1e21_V_per_m2": -0.46, "asymmetry": 0.14}}}, "structure": {"cell": {"a": 4.694, "b": 5.247, "c": 3.019}, "sites": [["Mo", "4g", 0.2415, 0.345, 0], ["C", "2a", 0, 0, 0]], "relaxed_in": "r²SCAN", "starting_structure": "a calculated one from the Alexandria database"}, "ground_state": {"method": "r²SCAN", "program": "dft", "energy_above_hull_meV_per_atom": 0, "magnetic_order": "none"}, "notes_on_the_results": {"notes": ["By Löwdin's projections, Mo's d orbitals hold 5.12 electrons, and dxy + dx²−y² − (dxz + dyz)/2 − dz² is +0.11, with z along the axis of Vzz. These counts move charge from anions to cations, so they compare only between sites with like neighbours, and to about 0.03 electron. A positive imbalance makes Vzz more positive, but uneven p orbitals, which aren't counted, often outweigh it.", "At C, a coarser mesh of k-points may change the gradient by up to a quarter, or by 0.04 × 10²¹ V/m² where it is small."]}, "run_times": {"this_property": ["r²SCAN single point with electric field gradients (6 atoms, 5,016 k-points): 11 s on 16 vCPUs (AMD EPYC).", "r²SCAN single point with electric field gradients (6 atoms, 2,520 k-points): 16 s on 4 vCPUs (AMD EPYC).", "r²SCAN single point (6 atoms, 1,152 k-points): 11 s on 4 vCPUs (AMD EPYC).", "Together these used 4.7 vCPU-minutes."]}}